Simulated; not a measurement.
{"formula": "Sr5Si2N6", "space_group": "C2/c", "property": "band gap", "method": {"name": "HSE06, without phonons or spin–orbit coupling, but for the values that name the coupling", "program": "dft", "known_error": "In our tests on 150 semiconductors to which it gave 1 to 4 eV, HSE06 missed the measured gap by 0.3 eV on average, and was up to about 1 eV too narrow in ionic ones."}, "notes": ["Coordinates of k are in the reciprocal axes of the conventional cell."], "caution": "The crystal's structure or ground state is in some doubt; see the notes after the results.", "values": {"band_gap_eV": 2.48, "gap_type": "indirect", "valence_top_at": "zone-boundary point k = (1, 0, 0)", "conduction_bottom_at": "Γ", "least_direct_gap_eV": 2.64, "least_direct_gap_at": "Γ", "band_gap_with_spin_orbit_eV": 2.49}, "structure": {"cell": {"a": 10.138, "b": 6.47, "c": 13.371, "beta": 100.31}, "sites": [["Sr", "4e", 0, 0.1136, 0.25], ["Sr", "8f", 0.0596, 0.2359, 0.9955], ["Sr", "8f", 0.155, 0.4233, 0.7145], ["Si", "8f", 0.2247, 0.3649, 0.4258], ["N", "8f", 0.0653, 0.4485, 0.3745], ["N", "8f", 0.1525, 0.055, 0.6437], ["N", "8f", 0.2226, 0.083, 0.4416]], "relaxed_in": "r²SCAN", "starting_structure": "a calculated one from the Materials Project"}, "ground_state": {"method": "r²SCAN", "program": "dft", "energy_above_hull_meV_per_atom": 0, "band_gap_eV": 1.83, "magnetic_order": "none"}, "notes_on_the_results": {"notes": ["The gap with spin–orbit coupling is HSE06's, plus the 0.01 eV that the coupling adds to the gap in r²SCAN on this structure.", "The remaining notes are on the crystal's structure and ground state.", "Learned potentials relaxed some other structures of this formula and put them higher, and DFT didn't calculate them, so one may still be lower."]}, "run_times": {"this_property": ["HSE06 single point with band energies (26 atoms, 30 k-points, bands at 4 k-points): 39 s on 16 vCPUs (AMD EPYC).", "r²SCAN+SOC single point with band energies (26 atoms, 24 k-points, with a search for the band edges over many further k-points): 27 s on 16 vCPUs (AMD EPYC).", "Together these used 18 vCPU-minutes.", "Of these, the runs added for a study of the band edges with spin–orbit coupling (methods run: r²SCAN+SOC) used 7.2 vCPU-minutes.", "A calculation may also rest on runs that weren't added for it."]}}